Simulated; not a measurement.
{"formula": "MgCo2Cl6", "space_group": "C2/m", "property": "band gap", "method": {"name": "HSE06, without phonons or spin–orbit coupling", "program": "dft", "known_error": "In our tests on 44 magnetic insulators of 3d metals, HSE06 missed the measured gap, mostly an edge of absorption, by 0.7 eV on average, and was usually too wide."}, "notes": ["Whether the gap is direct is judged in the zone of the magnetic cell, which is twice as large as the crystal's primitive cell and folds its bands.", "Excitations within a partly filled d shell can absorb light far below this gap.", "The remaining notes are on the crystal's structure and ground state.", "r²SCAN+U+rVV10 can choose the wrong magnetic order, or give one to a crystal that really has none."], "values": {"band_gap_eV": 4.51, "gap_type": "direct", "least_direct_gap_eV": 4.51, "sizes_of_the_largest_moments_within_atomic_spheres_μB": {"Co": 2.6}}, "structure": {"cell": {"a": 11.869, "b": 3.711, "c": 9.749, "beta": 96.28}, "sites": [["Mg", "2a", 0, 0, 0], ["Co", "4i", 0.2897, 0, 0.2753], ["Cl", "4i", 0.0995, 0, 0.2317], ["Cl", "4i", 0.1503, 0, 0.602], ["Cl", "4i", 0.3713, 0, 0.0681]], "relaxed_in": "r²SCAN+U+rVV10 (U = 2.3 eV on Co)", "starting_structure": "a calculated one from the Alexandria database"}, "ground_state": {"method": "r²SCAN+U+rVV10", "program": "dft", "energy_above_hull_meV_per_atom": 77, "band_gap_eV": 3.41, "magnetic_order": "antiferromagnetic"}, "run_times": {"this_property": ["HSE06 single point with band energies (18 atoms, 12 k-points, bands at 8 k-points, spin-polarised): 78 s on 16 vCPUs (Intel Xeon)."]}}